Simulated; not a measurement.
{"formula": "EuAu2GaAl", "space_group": "P4/nmm", "property": "relaxed structure and formation energy", "method": {"name": "r²SCAN", "program": "our DFT code", "known_error": "On alloys and other crystals with few anions or none in our tests, it missed measured formation enthalpies by 0.05 eV per atom and volumes by 1.5% on average. Its competing phases and elements may have used any of our builds. Put on one zero, their energies agreed within 0.13 meV per atom in nine of ten, but about one magnetic run in fifty ended in another state."}, "notes": ["A learned potential took the relaxation's first steps, and DFT finished it. No distortion of lower symmetry was looked for, except any that an order of spins or orbitals brings, so the crystal may be unstable against one.", "The values with spin–orbit coupling rest on a further run, with no atom moved and the spins started along c. All the others leave it out. In our tests on six compounds, our DFT code and VASP differed by 0.01 eV per atom on average in the coupling's effect on the formation energy.", "The hull is built from a list of measured and predicted phases of these elements, in the same method. Most of those were relaxed by a learned potential and then loosely by DFT, which in a few left the potential's cell as it was.", "In our tests the cohesive energies of 22 transition metals missed by 0.4 eV per atom on average, and a compound carries its elements' errors in proportion.", "The states at the Fermi level are averaged over about 0.1 eV.", "A label such as Au1 counts that element's sites, in the structure's order.", "Our list of phases has no other structure of this formula, so none was compared.", "r²SCAN puts Eu's filled 4f levels too high, which narrows the gap of a compound of divalent Eu or closes it, and its volume can be 5% too small.", "r²SCAN can choose the wrong magnetic order in a metal."], "caution": "Some of these results are doubtful; see the notes after them.", "values": {"formation_energy_eV_per_atom": -0.707, "energy_above_hull_meV_per_atom": 0, "cohesive_energy_eV_per_atom": 3.8, "band_gap_eV": 0.0, "states_at_fermi_level_per_eV_per_atom": 0.63, "unenhanced_sommerfeld_coefficient_mJ_per_K2_per_mol_of_atoms": 1.49, "density_g_per_cm3": 10.35, "volume_Å3_per_atom": 20.61, "magnetic_order": "antiferromagnetic", "kind_of_order_is_decided_in_this_method": true, "net_moment_μB_per_formula_unit": 0.0, "formation_energy_with_spin_orbit_eV_per_atom": -0.736, "band_gap_with_spin_orbit_eV": 0.0, "states_at_fermi_level_with_spin_orbit_per_eV_per_atom": 0.89, "dimensions_of_bonding": 3, "is_polar": false, "nearest_neighbours_Å": {"Au–Ga": 2.55, "Au–Al": 2.59, "Eu–Ga": 3.34}, "neighbours": {"Eu": "4 Ga at 3.34 Å, 8 Au (4 at 3.38 and 4 at 3.42 Å) and 4 Al at 3.49 Å", "Au1": "4 Ga at 2.61 Å, 4 Au at 3.11 Å and 4 Eu at 3.42 Å [distorted cuboctahedron]", "Au2": "1 Ga at 2.55 Å, 4 Al at 2.59 Å and 4 Eu at 3.38 Å", "Ga": "5 Au (1 at 2.55 and 4 at 2.61 Å) and 4 Eu at 3.34 Å", "Al": "4 Au at 2.59 Å, 4 Al at 3.11 Å and 4 Eu at 3.49 Å [distorted cuboctahedron]"}, "lowest_mixture_of_other_formulas": [{"formula": "Eu2Au3Ga5", "space_group": "P-4m2", "share_of_atoms": 0.375, "formation_energy_eV_per_atom": -0.644, "structure_is_by_analogy": true}, {"formula": "EuAu2Al2", "space_group": "P4/nmm", "share_of_atoms": 0.312, "formation_energy_eV_per_atom": -0.734, "structure_is_from": "the Materials Project"}, {"formula": "Eu2Au6Al3", "space_group": "R-3c", "share_of_atoms": 0.275, "formation_energy_eV_per_atom": -0.718, "structure_is_from": "the Materials Project"}, {"formula": "EuAuGa", "space_group": "Imm2", "share_of_atoms": 0.037, "formation_energy_eV_per_atom": -0.793, "structure_is_by_analogy": true}], "energy_above_that_mixture_meV_per_atom": -8}, "structure": {"origin_choice": 2, "cell": {"a": 4.396, "c": 10.668}, "sites": [["Eu", "2c", 0.25, 0.25, 0.2462], ["Au", "2a", 0.75, 0.25, 0], ["Au", "2c", 0.25, 0.25, 0.6283], ["Ga", "2c", 0.25, 0.25, 0.8672], ["Al", "2b", 0.75, 0.25, 0.5]], "relaxed_in": "r²SCAN", "before_relaxation": {"source": "a calculated one from the Open Quantum Materials Database", "space_group": "P4/nmm", "origin_choice": 2, "cell": {"a": 4.428, "c": 10.727}, "sites": [["Eu", "2c", 0.25, 0.25, 0.2452], ["Au", "2a", 0.75, 0.25, 0], ["Au", "2c", 0.25, 0.25, 0.6284], ["Ga", "2c", 0.25, 0.25, 0.8663], ["Al", "2b", 0.75, 0.25, 0.5]]}}, "notes_on_the_results": {"notes": ["The formation energy is relative to distorted bcc Eu (antiferromagnetic in r²SCAN), fcc Au, α-Ga and fcc Al.", "The relaxed crystal is itself among the listed phases, one from OQMD.", "Spin–orbit coupling's change in the states at the Fermi level is so large that it may come from a sharp peak in the density of states, and is then unreliable."]}, "run_times": {"relaxation_and_ground_state": ["The learned potential PET-OMat, first guess at the structure, which DFT may not use (10 atoms): 9 s on 4 vCPUs (AMD EPYC).", "Our DFT code, r²SCAN single point, 4 runs (10 atoms, spin-polarised): from 26 s (64 k-points) to 51 s (192 k-points, light settings) on 4 vCPUs (Intel Xeon), summing to 2.4 min.", "Our DFT code, r²SCAN single point, 6 runs (spin-polarised): from 14 s (20 atoms, 98 k-points, light settings) to 43 s (20 atoms, 96 k-points, light settings) on 16 vCPUs, summing to 2.5 min.", "Our DFT code, r²SCAN relaxation (10 atoms, 196 k-points, spin-polarised, 4 steps): 18 s on 16 vCPUs (Intel Xeon).", "Our DFT code, r²SCAN single point with band energies (20 atoms, 216 k-points, bands at 130 k-points, spin-polarised): 86 s on 16 vCPUs (Intel Xeon).", "Our DFT code, r²SCAN single point with density of states (20 atoms, 75 k-points, 600-point k-mesh for the density of states, spin-polarised): 41 s on 16 vCPUs (Intel Xeon).", "Our DFT code, r²SCAN+SOC single point with density of states (20 atoms, 75 k-points, 600-point k-mesh for the density of states): 2.8 min on 16 vCPUs (Intel Xeon).", "Together these used 2.2 vCPU-hours."]}}